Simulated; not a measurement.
{"property": "adsorption energy", "adsorbate": "Hf(OMe)4", "adsorbate_name": "tetramethoxohafnium", "adsorbate_formula": "C4H12HfO4", "surface": "Ru(0001), with a quarter layer of O in hcp hollows (2×2)", "series": ["Adsorption of compounds of Hf on Ru(0001), with a quarter layer of O in hcp hollows (2×2), changing the ligands", "Adsorption of Hf(OMe)4 on metals with adsorbed O, changing the metal, with its usual cover of O", "Adsorption of Hf(OMe)4 on the metals, nitrides and oxides that meet in selective deposition, changing the surface", "Adsorption of Hf(OMe)4 on Ru(0001), changing how the surface is ended"], "definition": "The energy of the slab with one adsorbate, less those of the relaxed clean slab and the free adsorbate, so that a negative one means binding. It has no zero-point, thermal or spin–orbit term.", "method": "Plane-wave PAW DFT, with a dipole correction and Gaussian smearing of 0.2 eV, extrapolated to none. r²SCAN+rVV10 relaxed the slabs at a cutoff of 570 eV with a shifted 2×2 mesh, and their energies are single points with a shifted 3×3 mesh. rev-vdW-DF2 and vdW-DF2 each relaxed the lowest structure and its references again, with no search of its own (so a looser form may be lower in it) and with the slab scaled to its own lattice, at 510 eV (570 for vdW-DF2). The free adsorbate is in a box, at Γ with 0.01 eV of smearing, relaxed from a conformer that the learned potential OrbMol chose. The DFT code's cutoffs are the middle of a smooth edge, and its single points have its search for lower electronic states. The slab's runs have no spin.", "slab": "The slab was cut from the bulk crystal, with 4 atomic layers. The lowest 2 are held at the bulk's places. Its cell has 64 Ru and 4 O, and one adsorbate on one side, which is 0.99 per nm².", "search": "The learned potential PET-MAD with D3 and another learned potential proposed poses from 240 starts and 48 further moves. DFT took a few steps in 10 trials, and went on to relax 4. The search was for the whole molecule, and didn't look for its reactions, whose products may lie much lower. Starts were put in contact, so a barrier may lie between the gas and a structure here.", "known_errors": "This sort of face wasn't checked against measurements. On others r²SCAN+rVV10 mostly bound small adsorbates too strongly, with mean errors of 23% for atoms, radicals and CO on bare metals, 31% for other molecules there and 41% on bare conducting compounds. Against the RPA on its own structures, on Cu, Ru, Mo and TiN, r²SCAN+rVV10 bound molecules more strongly by 0.42 eV on average (44%, in 38 cases), and atoms and radicals by 0.45 eV (12%, in 17). rev-vdW-DF2 did so by 21% and 13%. In 70 random cases, two searches that were at least as thorough as this one differed by over 0.05 eV in five (by up to 1.2 eV, or about 50%), and in a sixth only one of them found a minimum with the molecule whole. So a lower structure is missed in a few per cent or more. In 25 cases, 1.3 to 2 times the area moved the energy by 0.02 eV on average (1%), and 0.19 at most. On ten metallic faces two more held layers moved CO's and O's energies by 0.06 eV on average (2%), and by 0.13 at most.", "notes": ["The energies count from a single molecule, but its vapour can be largely dimers or larger clusters, from which it would bind less strongly."], "adsorption_energy_eV": {"r²SCAN+rVV10": -2.9, "rev-vdW-DF2": -2.41, "vdW-DF2": -1.82}, "agreement": "The 3 functionals agree on the sign. They span 1.08 eV, or 37% of r²SCAN+rVV10's value.", "log10_of_the_desorption_rate_per_s": {"about": "Only an estimate, which takes the binding energy for the barrier. Its prefactor of 1e16 per second is assumed, and could be off by two or three powers of ten. Each 0.1 eV of error in the energy is about another, and r²SCAN+rVV10 mostly binds too strongly, so the true rate is probably higher, and may lie outside the range. A reaction may come first.", "150 °C": {"r²SCAN+rVV10": -19, "range_over_the_functionals": [-19, -6]}, "300 °C": {"r²SCAN+rVV10": -10, "range_over_the_functionals": [-10, 0]}}, "in_r²SCAN+rVV10": {"geometry": {"about": "A bond here is a distance within 0.4 Å of the sum of two covalent radii, or 0.3 Å with H.", "binding": "Its Hf is bonded to 1 O and 1 Ru of the surface; 2 of its O are each bonded to 1 Ru of the surface.", "bonds_to_the_surface": {"adsorbate Hf (which had bonds to 4 O) to surface Ru (which had 1 O among its neighbours)": {"ang": [2.79], "bond_index_ICOBI": [0.24]}, "adsorbate Hf (which had bonds to 4 O) to surface O (which had bonds to 3 Ru)": {"ang": [2.2], "bond_index_ICOBI": [0.41]}, "adsorbate O (which had bonds to 1 C and 1 Hf) to surface Ru": {"ang": [2.16, 2.16], "bond_index_ICOBI": [0.3, 0.3]}}, "height_of_its_lowest_O_over_the_outermost_O_ang": 0.92, "its_most_changed_bonds_free_and_adsorbed_ang": {"Hf–O": [[1.916, 2.153], [1.916, 2.152], [1.916, 1.925], [1.916, 1.915]], "C–O": [[1.391, 1.428], [1.392, 1.427], [1.392, 1.406], [1.391, 1.398]]}, "largest_move_in_the_slab_but_for_H_ang": {"Ru": 0.17}, "shortest_distance_to_its_periodic_images_ang": 3.01}, "parts_of_the_energy_eV": {"straining_the_slab": 0.37, "straining_the_adsorbate": 1.77, "between_its_periodic_images_without_the_slab": -0.02, "joining_the_two_in_those_shapes": -5.02}, "rVV10's_term_within_the_whole_eV": -1.01, "bader_charges_e": {"net_on_the_adsorbate's_atoms": 0.09, "at_its_closest_bonds_before_and_after": {"surface Ru (which had 1 O among its neighbours)": [0.24, 0.03], "adsorbate Hf (which had bonds to 4 O)": [2.65, 2.59], "surface O (which had bonds to 3 Ru)": [-0.93, -1.07], "adsorbate O (which had bonds to 1 C and 1 Hf)": [-1.27, -1.18]}}, "dipole_of_the_free_adsorbate_debye": 0.01, "work_function_clean_and_covered_eV": [5.29, 4.49], "d_band_centre_of_the_clean_site_from_the_fermi_level_eV": {"Ru": -1.81}, "other_relaxed_structures": [{"binding": "Its Hf is bonded to 1 O of the surface; 2 of its O are each bonded to 1 Ru of the surface. Within the slab 1 Ru–O bond opened and 1 Ru–O bond formed.", "closest_bonds": ["adsorbate Hf (which had bonds to 4 O) to surface O (which had bonds to 3 Ru), 2.09 Å", "adsorbate O (which had bonds to 1 C and 1 Hf) to surface Ru (which had 1 O among its neighbours), 2.08 Å"], "energy_from_the_same_zero_eV": -2.72}], "structure": {"about": "In Å, from the slab's nearest atom, with z along the outward normal.", "cell_ang": [[10.788, 0.0, 0.0], [-5.394, 9.343, 0.0], [0.0, 0.0, 31.0]], "adsorbate": ["Hf -1.47 2.21 2.64", "C -3.15 4.79 3.08", "O -2.45 4.04 2.09", "H -4.23 4.62 2.98", "H -2.83 4.47 4.07", "H -2.94 5.85 2.96", "C -4.20 0.62 3.54", "O -3.00 1.32 3.37", "H -5.03 1.17 3.07", "H -4.14 -0.37 3.07", "H -4.42 0.50 4.60", "C 0.75 3.48 4.46", "O -0.44 2.80 4.16", "H 1.41 2.84 5.05", "H 0.53 4.38 5.03", "H 1.28 3.76 3.54", "C -0.06 -0.54 3.07", "O -0.37 0.44 2.08", "H -0.18 -0.10 4.07", "H -0.74 -1.40 2.98", "H 0.97 -0.87 2.96"], "nearest_atoms_of_the_slab": ["Ru 0.00 0.00 0.00", "Ru -2.65 4.58 0.00", "O -0.01 3.05 1.23", "O 2.73 -1.60 1.16", "O -5.36 3.06 1.14", "O -2.67 -1.60 1.14", "Ru -1.36 2.27 -0.15", "Ru -3.94 2.23 0.00", "Ru -2.69 0.04 0.00", "Ru -1.24 -2.44 0.02", "Ru -5.38 4.71 0.01", "Ru 1.46 2.25 0.01", "Ru 0.03 4.71 0.01", "Ru -4.09 6.92 0.03", "Ru -5.38 -0.05 -0.07", "Ru 2.73 0.05 0.02", "Ru -1.24 6.92 0.02", "Ru -4.10 -2.43 0.02", "Ru -6.80 2.25 0.02"]}}, "as_the_other_functionals_relaxed_it": {"rev-vdW-DF2": {"lattice_longer_by_percent": 0.5, "bond_from_its_Hf_to_Ru_ang": 2.8}, "vdW-DF2": {"lattice_longer_by_percent": 3.6, "binding": "Its Hf is bonded to 1 O of the surface; 2 of its O are each bonded to 1 Ru of the surface.", "bond_from_its_Hf_to_O_ang": 2.21}}, "orbital_levels_from_the_vacuum_eV": {"about": "An empty level within 1.2 eV of the vacuum is left out.", "r²SCAN+rVV10": {"free_adsorbate": {"highest_filled": -6.27}}}, "runs_below": "They are those on the slab with its adsorbate, and any that ran out of memory. The references' had like inputs, and are left out with their warnings. The first steps were stopped after six on purpose, which the DFT code can call a failure.", "run_times": ["run in the DFT code that needed more memory, 2 runs: 59 to 867 s each on 8 vCPUs (AMD EPYC).", "relaxations with a learned potential, and not DFT (89 atoms): 49 s on one shared H100.", "search for poses with the learned potential PET-MAD-S 1.6.0 and D3 (89 atoms): 1,783 s on 16 vCPUs (AMD EPYC).", "r²SCAN+rVV10 first steps from several poses in the DFT code, 3 runs (89 atoms): 617 to 1,446 s each on 8 vCPUs (AMD EPYC).", "r²SCAN+rVV10 relaxation, 4 runs (89 atoms): 623 to 1,010 s each on 8 vCPUs (AMD EPYC).", "r²SCAN+rVV10 single point (89 atoms): 622 s on 16 vCPUs (AMD EPYC).", "r²SCAN+rVV10 single point (89 atoms): 665 s on 8 vCPUs (AMD EPYC).", "rev-vdW-DF2 relaxation (89 atoms): 510 s on 8 vCPUs (AMD EPYC).", "rev-vdW-DF2 single point (89 atoms): 86 s on 16 vCPUs (AMD EPYC).", "vdW-DF2 relaxation (89 atoms): 897 s on 8 vCPUs (AMD EPYC).", "vdW-DF2 single point (89 atoms): 85 s on 16 vCPUs (AMD EPYC)."]}